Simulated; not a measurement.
{"formula": "ScFeBC", "space_group": "P4/nmm", "property": "electric field gradients and quadrupole couplings", "method": {"name": "r²SCAN", "program": "dft", "known_error": "In our tests on 74 crystals, none a known magnet or with a U, 83 quadrupole couplings lay typically 10% from the measured ones, but small ones can be far off, and in four salts with nearly degenerate d orbitals Fe's Mössbauer splittings were mostly 1.6 to 3 times too large."}, "notes": ["The gradients are for atoms at rest. Vzz is the tensor's principal value of largest size. A coupling is the size of eQVzz/h, for the isotope's tabulated quadrupole moment Q (Stone, IAEA, INDC(NDS)-0833, 2021).", "The gradients are those of the magnetic state, whose order, uneven filling of the orbitals or slight distortion can give a site a gradient or an asymmetry that the structure's symmetry forbids. Where it makes a site's atoms differ, the largest is given. An NQR line leaves out the hyperfine field of that order, which would split it.", "The remaining notes are on the crystal's structure and ground state.", "r²SCAN puts the magnetic metals Cr, Fe and Co too low in energy beside many of their compounds, so one that has been made can seem unstable, most of all where that element is among its competing phases.", "r²SCAN can give a metal moments that are too large, or that the real one lacks, and can choose the wrong order."], "caution": "Some of these results are doubtful; see the notes after them.", "structure": {"origin_choice": 2, "cell": {"a": 3.344, "c": 7.8}, "sites": [["Sc", "2c", 0.25, 0.25, 0.3498], ["Fe", "2a", 0.75, 0.25, 0], ["B", "2c", 0.25, 0.25, 0.8221], ["C", "2c", 0.25, 0.25, 0.6347]], "relaxed_in": "r²SCAN", "starting_structure": "a calculated one from the Alexandria database"}, "values": {"sites": {"Sc": {"Vzz_1e21_V_per_m2": 0.01}, "Fe": {"Vzz_1e21_V_per_m2": 2.92, "asymmetry": 0.0}, "B": {"Vzz_1e21_V_per_m2": -2.03, "asymmetry": 0.0, "Vzz_axis": "along c (towards a neighbouring C)", "isotope": "11B", "quadrupole_coupling_size_MHz": 1.99, "highest_NQR_line_MHz": 0.995}, "C": {"Vzz_1e21_V_per_m2": -2.92, "asymmetry": 0.0}}}, "ground_state": {"method": "r²SCAN", "program": "dft", "energy_above_hull_meV_per_atom": 77, "magnetic_order": "ferromagnetic"}, "notes_on_the_results": {"notes": ["By Löwdin's projections, B's p orbital along the axis of Vzz holds 1.01 electrons, and the two across it 0.86 each on average. These counts move charge from anions to cations, so they compare only between sites with like neighbours, and to about 0.03 electron. In our tests an imbalance of under 0.2 electron followed the gradient poorly.", "At Sc, Fe and C, a coarser mesh of k-points may change the gradient by up to a quarter, or by 0.04 × 10²¹ V/m² where it is small.", "At Sc the asymmetry comes out as 0.00, and 45Sc's coupling and highest NQR line as 0.073 and 0.016 MHz. Only Vzz is given as a value, and it shows only that the gradient is near zero, since in a metal so small a one may be mostly the k-mesh's noise."]}, "run_times": {"this_property": ["r²SCAN single point with electric field gradients, 2 runs (8 atoms, spin-polarised): 26 s (2,250 k-points) and 35 s (4,536 k-points) on 16 vCPUs.", "r²SCAN single point (8 atoms, 968 k-points, spin-polarised): 66 s on 4 vCPUs (Intel Xeon).", "Together these used 21 vCPU-minutes."]}}